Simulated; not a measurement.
{"material": "amorphous Si₃₉B₃₅Al₂₆ oxynitride with 38% N", "family": "silicate glasses and oxynitrides", "design": {"base": "Si", "second": "Al", "second_percent": 26, "third": "B", "third_percent": 35, "fourth": null, "fourth_percent": 0, "nitrogen": 38}, "nominal_atomic_percent": {"Al": 10.72, "B": 14.44, "N": 22.33, "O": 36.43, "Si": 16.09}, "method": "One cell of this glass, which learned potentials quenched from the melt and DFT then relaxed. One cell's values scatter about the glass's. Springs kept the hot anions from pairing. So fast a quench leaves more disorder than a real glass has, and the composition may really crystallise or unmix. VASP then calculated the cells in r²SCAN+rVV10 at one k-point, without spin. A cell counts as relaxed if no force is over 0.15 eV/Å. A learned potential proposes how the ions follow a strain or a field, and directions in which it slides are pinned. That can leave one cell's modulus a fifth too high. The moduli are Voigt's averages, an upper bound. Neighbours are counted within 1.32 times the cation's usual distance to its three nearest anions, and their means are over the cations. The mean bond length averages each kind of bond's median. The formation energy is from the elements' crystals and molecules, whose runs had their own cutoff and k-meshes, with no correction. The electrons' responses are plain r²SCAN's. The spectrum is of independent electrons on a finer mesh, with the empty bands raised by HSE06's shift. Tauc's line is fitted where α is 30,000 to 200,000 per cm, and no gap is given where it ends well below the cells' lowest transitions. The index is at 633 nm, from ε∞ in a finite field, with that spectrum's dispersion.", "check_against_measurements": {"summary": "Against measurements on dense films and bulk glasses of oxides and oxynitrides, this method's mean error, and its root-mean-square error in a change, were: density 1% low and 5% (45 cases); Young's modulus 18% low and 21% (29 cases); index 1% high and 3% (34 cases); dielectric constant κ 3% low and 37% (76 cases); Tauc gap 13% low and 23% (31 cases, and 1 with no value). Over amorphous materials of all sorts, they were 1% high and 2% for 50 bond lengths, and 1% high and 13% for 53 coordination numbers. No formation energy or thermal conductivity was compared.", "properties": {"density": {"bar": "met", "least_change_taken_as_resolved": "12%"}, "Young's modulus": {"bar": "missed, with an error in a change of 21% (23% among films), against a bar of 11% and 64% for predicting no change", "least_change_taken_as_resolved": "26%"}, "refractive index": {"bar": "missed, with an error in a change of 4.1% among films, against a bar of 3.5% and 19% for predicting no change", "least_change_taken_as_resolved": "7%"}, "dielectric constant κ": {"bar": "missed, with an error in a change of 37% (45% among films), against a bar of 15% and 90% for predicting no change", "least_change_taken_as_resolved": "57%"}, "Tauc gap": {"bar": "missed, with an error in a change of 23%, against a bar of 9% and 39% for predicting no change", "least_change_taken_as_resolved": "26%"}, "mean bond length": {"bar": "missed, with an error in a change of 2.7% among films, against a bar of 2% and 22% for predicting no change", "least_change_taken_as_resolved": "4%"}, "mean coordination number": {"bar": "missed, with an error in a change of 13% (15% among films), against a bar of 10% and 69% for predicting no change", "least_change_taken_as_resolved": "17%"}}}, "caution": "Some of these results are doubtful; see the notes after them.", "atoms_in_the_cell": {"Al": 10, "B": 14, "N": 22, "O": 35, "Si": 16}, "density_g_per_cm3": 2.603, "youngs_modulus_gpa": 112.98, "mean_coordination": 3.725, "mean_bond_length_angstrom": 1.648, "formation_energy_ev_per_atom": -2.088, "bulk_modulus_gpa": 74.131, "shear_modulus_gpa": 45.337, "failures": [], "structure_from_the_learned_potential": {"cubic_cell_side_angstrom": 10.377, "positions_angstrom": {"Al": [[10.187, 2.573, 5.365], [4.405, 10.151, 1.94], [6.574, 5.942, 7.951], [9.201, 9.161, 3.542], [1.531, 0.427, 1.97], [7.004, 2.035, 1.885], [5.212, 1.385, 4.499], [3.33, 6.632, 5.99], [2.302, 8.566, 0.387], [8.125, 1.922, 9.862]], "B": [[4.237, 4.008, 5.121], [10.193, 4.749, 3.813], [6.501, 10.117, 2.71], [9.477, 0.413, 7.957], [1.536, 3.241, 0.899], [8.462, 5.63, 5.562], [4.593, 6.687, 3.478], [6.099, 3.184, 8.468], [8.115, 3.568, 4.282], [8.958, 0.521, 2.182], [6.631, 4.408, 0.912], [8.101, 5.883, 10.211], [5.88, 5.77, 5.106], [1.555, 0.772, 7.411]], "N": [[0.291, 0.062, 7.228], [4.61, 5.325, 5.62], [0.397, 3.475, 3.877], [2.342, 1.367, 3.434], [8.804, 4.874, 4.386], [2.825, 3.647, 5.024], [9.626, 1.089, 9.206], [1.752, 5.779, 6.236], [8.163, 0.301, 7.227], [1.365, 1.871, 0.808], [3.719, 6.041, 2.49], [1.372, 6.774, 0.938], [0.502, 5.834, 3.105], [5.588, 4.491, 8.235], [9.383, 5.935, 0.518], [4.975, 2.38, 9.008], [5.682, 1.01, 2.741], [7.447, 2.725, 8.224], [7.909, 10.237, 2.909], [2.417, 3.956, 2.026], [5.433, 9.975, 8.292], [3.773, 8.217, 6.776]], "O": [[0.586, 3.336, 6.7], [6.177, 8.974, 5.836], [4.21, 10.305, 4.789], [0.591, 7.985, 7.096], [9.38, 8.78, 5.189], [6.239, 1.198, 6.082], [5.146, 3.116, 4.683], [8.046, 5.962, 8.886], [5.498, 4.073, 1.686], [2.377, 1.04, 6.34], [6.716, 0.937, 0.027], [0.972, 4.127, 0.025], [7.059, 5.77, 5.941], [4.216, 0.298, 0.287], [4.017, 7.653, 4.331], [8.377, 2.726, 5.542], [1.081, 9.817, 0.128], [3.706, 4.663, 10.242], [5.701, 7.332, 8.368], [9.337, 6.077, 6.462], [0.574, 5.95, 8.606], [0.204, 0.991, 4.898], [8.726, 1.561, 1.36], [3.45, 8.242, 9.524], [1.929, 1.194, 8.641], [6.94, 5.677, 0.613], [2.75, 9.402, 1.958], [7.537, 3.023, 3.281], [5.718, 9.033, 2.437], [7.362, 3.326, 0.569], [5.892, 6.28, 3.824], [10.221, 10.352, 2.499], [9.202, 7.855, 2.444], [1.57, 9.327, 4.99], [2.881, 3.896, 7.823]], "Si": [[0.507, 5.649, 10.14], [7.611, 1.891, 6.798], [0.835, 0.94, 9.835], [5.287, 0.796, 9.586], [2.004, 5.787, 2.294], [10.065, 6.722, 1.85], [4.126, 3.873, 8.831], [4.555, 8.876, 5.434], [6.551, 10.088, 6.988], [2.042, 3.048, 3.614], [4.527, 8.426, 8.326], [0.287, 9.174, 6.057], [1.799, 0.574, 4.863], [0.442, 6.412, 7.067], [1.984, 4.103, 6.476], [4.019, 4.627, 1.452]]}}, "structure_relaxed_by_dft": {"cubic_cell_side_angstrom": 10.352, "positions_angstrom": {"Al": [[10.188, 2.509, 5.332], [4.356, 10.143, 1.949], [6.575, 5.937, 7.914], [9.161, 9.101, 3.53], [1.5, 0.404, 1.981], [6.953, 2.045, 1.856], [5.19, 1.401, 4.493], [3.306, 6.626, 5.959], [2.284, 8.539, 0.384], [8.094, 1.929, 9.846]], "B": [[4.226, 4.013, 5.103], [10.184, 4.72, 3.81], [6.459, 10.078, 2.73], [9.46, 0.408, 7.941], [1.535, 3.227, 0.904], [8.453, 5.62, 5.547], [4.604, 6.708, 3.454], [6.077, 3.188, 8.426], [8.103, 3.56, 4.244], [8.902, 0.502, 2.194], [6.627, 4.408, 0.906], [8.086, 5.872, 10.192], [5.872, 5.765, 5.087], [1.568, 0.788, 7.417]], "N": [[0.31, 0.074, 7.225], [4.593, 5.333, 5.58], [0.39, 3.432, 3.842], [2.391, 1.352, 3.404], [8.794, 4.856, 4.38], [2.816, 3.636, 5.005], [9.585, 1.093, 9.188], [1.731, 5.771, 6.19], [8.143, 0.287, 7.196], [1.325, 1.862, 0.839], [3.738, 6.033, 2.478], [1.367, 6.761, 0.934], [0.525, 5.814, 3.116], [5.573, 4.498, 8.195], [9.368, 5.894, 0.518], [4.943, 2.393, 8.983], [5.651, 1.006, 2.738], [7.413, 2.708, 8.193], [7.866, 10.183, 2.926], [2.43, 3.939, 2.018], [5.403, 9.964, 8.275], [3.746, 8.2, 6.771]], "O": [[0.576, 3.309, 6.668], [6.136, 8.974, 5.799], [4.142, 10.312, 4.803], [0.59, 7.986, 7.101], [9.39, 8.757, 5.174], [6.216, 1.2, 6.058], [5.148, 3.125, 4.673], [8.028, 5.948, 8.866], [5.493, 4.019, 1.672], [2.422, 1.032, 6.364], [6.667, 0.97, 0.044], [0.987, 4.111, 0.019], [7.046, 5.751, 5.93], [4.175, 0.315, 0.298], [4.0, 7.651, 4.325], [8.38, 2.673, 5.501], [1.068, 9.791, 0.122], [3.713, 4.677, 10.217], [5.716, 7.34, 8.32], [9.311, 6.082, 6.454], [0.585, 5.926, 8.577], [0.306, 0.944, 4.885], [8.675, 1.541, 1.367], [3.453, 8.205, 9.517], [1.914, 1.233, 8.651], [6.918, 5.685, 0.627], [2.721, 9.357, 1.96], [7.511, 3.02, 3.252], [5.651, 9.003, 2.457], [7.377, 3.342, 0.55], [5.902, 6.312, 3.82], [10.174, 10.296, 2.502], [9.136, 7.789, 2.442], [1.635, 9.266, 5.002], [2.859, 3.921, 7.803]], "Si": [[0.517, 5.629, 10.109], [7.597, 1.884, 6.768], [0.811, 0.948, 9.829], [5.242, 0.812, 9.564], [2.017, 5.781, 2.292], [10.038, 6.68, 1.86], [4.114, 3.886, 8.798], [4.508, 8.867, 5.43], [6.528, 10.064, 6.971], [2.042, 3.022, 3.599], [4.515, 8.407, 8.307], [0.318, 9.172, 6.039], [1.927, 0.535, 4.86], [0.443, 6.413, 7.044], [1.966, 4.097, 6.45], [4.02, 4.614, 1.45]]}}, "notes_on_the_results": {"known_limit": "Over the 6 cells of amorphous Si₃₉B₃₅Al₂₆ oxynitride with 38% N, 5 of the 84 B atoms have only two neighbours. The learned potential's fast quench often leaves such atoms, so boron's coordination here, and the properties that depend on it, needn't be a real glass's."}, "run_times": ["melt and quench on the learned potential PET-MAD-S 1.6 (with VASP's single points, to correct its pressure), 6 runs (97 atoms): 2,641 to 3,030 s each on 4 vCPUs (Intel Xeon).", "r²SCAN+rVV10 relaxation in VASP, 6 runs (97 atoms): 181 to 498 s each on 16 vCPUs (AMD EPYC, Intel Xeon).", "r²SCAN response to a field in VASP, 4 runs (97 atoms): 678 to 1,167 s each on 16 vCPUs (AMD EPYC, Intel Xeon).", "r²SCAN+rVV10 force constants in VASP, 4 runs (97 atoms): 497 to 1,034 s each on 16 vCPUs (AMD EPYC).", "r²SCAN+rVV10 elastic constants in VASP, 6 runs (97 atoms): 562 to 847 s each on 16 vCPUs (AMD EPYC, Intel Xeon).", "HSE06 levels in VASP, 4 runs (97 atoms): 65 to 126 s each on 16 vCPUs (AMD EPYC, Intel Xeon).", "r²SCAN optical spectrum in VASP, 4 runs (97 atoms): 298 to 647 s each on 16 vCPUs (AMD EPYC)."]}